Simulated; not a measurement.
{"formula": "K3Cr2Cl9", "space_group": "P6_3/m", "property": "electric field gradients and quadrupole couplings", "method": {"name": "r²SCAN+U+rVV10 (U = 1 eV on Cr)", "program": "dft", "known_error": "In our tests on 74 crystals, none a known magnet or with a U, 83 quadrupole couplings lay typically 10% from the measured ones, but small ones can be far off, and in four salts with nearly degenerate d orbitals Fe's Mössbauer splittings were mostly 1.6 to 3 times too large."}, "notes": ["The gradients are for atoms at rest. Vzz is the tensor's principal value of largest size. A coupling is the size of eQVzz/h, for the isotope's tabulated quadrupole moment Q (Stone, IAEA, INDC(NDS)-0833, 2021). A site's number counts its element's sites in the structure's order.", "The gradients are those of the magnetic state, whose order, uneven filling of the orbitals or slight distortion can give a site a gradient or an asymmetry that the structure's symmetry forbids. Where it makes a site's atoms differ, the largest is given. An NQR line leaves out the hyperfine field of that order, which would split it.", "The remaining notes are on the crystal's structure and ground state.", "In our tests on five chlorides and bromides, the gap in r²SCAN with a U was up to 1.5 eV too narrow.", "r²SCAN+U+rVV10 can choose the wrong magnetic order, or give one to a crystal that really has none."], "structure": {"cell": {"a": 6.799, "c": 17.3}, "sites": [["K", "2a", 0, 0, 0.25], ["K", "4f", "1/3", "2/3", 0.0657], ["Cr", "4f", "1/3", "2/3", 0.6604], ["Cl", "6h", 0.4977, 0.0157, 0.25], ["Cl", "12i", 0.1591, 0.3419, 0.5888]], "relaxed_in": "r²SCAN+U+rVV10 (U = 1 eV on Cr)", "starting_structure": "a guess, made by putting other elements into another crystal's structure, and relaxing or resizing it with learned potentials"}, "values": {"sites": {"K1": {"Vzz_1e21_V_per_m2": -0.49, "asymmetry": 0.0, "isotope": "39K", "quadrupole_coupling_size_MHz": 0.716, "highest_NQR_line_MHz": 0.358}, "K2": {"Vzz_1e21_V_per_m2": 0.77, "asymmetry": 0.0, "isotope": "39K", "quadrupole_coupling_size_MHz": 1.12, "highest_NQR_line_MHz": 0.558}, "Cr": {"Vzz_1e21_V_per_m2": -0.133, "asymmetry": 0.14, "isotope": "53Cr", "quadrupole_coupling_size_MHz": 0.483, "highest_NQR_line_MHz": 0.242}, "Cl1": {"Vzz_1e21_V_per_m2": -9.6, "asymmetry": 0.22, "Vzz_axis": "at right angles to c", "isotope": "35Cl", "quadrupole_coupling_size_MHz": 19.0, "highest_NQR_line_MHz": 9.56}, "Cl2": {"Vzz_1e21_V_per_m2": 12.0, "asymmetry": 0.02, "Vzz_axis": "towards a neighbouring Cr", "isotope": "35Cl", "quadrupole_coupling_size_MHz": 23.7, "highest_NQR_line_MHz": 11.8}}}, "ground_state": {"method": "r²SCAN+U+rVV10", "program": "dft", "energy_above_hull_meV_per_atom": 0, "magnetic_order": "antiferromagnetic"}, "notes_on_the_results": {"notes": ["By Löwdin's projections, Cl1's p orbital along the axis of Vzz holds 1.94 electrons, and the two across it 1.78 each on average; Cl2's p orbital along the axis of Vzz holds 1.69 electrons, and the two across it 1.93 each on average. These counts move charge from anions to cations, so they compare only between sites with like neighbours, and to about 0.03 electron. In our tests such counts followed large changes of a gradient, but not always those of about 10%."]}, "run_times": {"this_property": ["r²SCAN+U+rVV10 single point with electric field gradients (56 atoms, 54 k-points, spin-polarised): 2.7 min on 16 vCPUs (Intel Xeon).", "r²SCAN+U+rVV10 single point (56 atoms, 54 k-points, spin-polarised): 3.5 min on 16 vCPUs (Intel Xeon).", "Together these used 99 vCPU-minutes."]}}